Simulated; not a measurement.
{"formula": "Cs2AgBiCl6", "space_group": "Fm-3m", "property": "relaxed structure and ground state", "method": {"name": "vdW-DF-cx", "program": "VASP 6.6.1", "in_general": "The crystal is relaxed with density functional theory in VASP, a plane-wave PAW code, using vdW-DF-cx, a nonlocal van der Waals functional, with spin. DFT starts from a learned potential's guess (PET-MAD or PET-OMat) where that lies near the starting structure, and from the starting structure too where the guess goes far. A few collinear magnetic orders are tried wherever a moment survives, and the relaxation keeps the starting symmetry unless such an order lowers it. All this is at 0 K, for perfectly ordered crystals, without zero-point energy, spin–orbit coupling or a Hubbard U. VASP gives the energies, forces and stresses, and our own optimiser moves the atoms and the cell, with the stress corrected for the finite cutoff.", "caveats": ["Spin–orbit coupling, which is left out, may narrow or close this gap. In our tests on 266 insulators with bismuth, pooled over methods from PBE and r²SCAN to hybrids and G₀W₀, it took 0.45 eV off the gap in the median, and up to 1.7."]}, "structure": {"cell": {"a": 10.719}, "sites": [["Cs", "8c", 0.25, 0.25, 0.25], ["Ag", "4a", 0, 0, 0], ["Bi", "4b", 0.5, 0.5, 0.5], ["Cl", "24e", 0.2479, 0, 0]], "relaxed_in": "vdW-DF-cx", "starting_structure": "a measured one from the Crystallography Open Database", "before_relaxation": {"space_group": "Fm-3m", "cell": {"a": 10.793}, "sites": [["Cs", "8c", 0.25, 0.25, 0.25], ["Ag", "4a", 0, 0, 0], ["Bi", "4b", 0.5, 0.5, 0.5], ["Cl", "24e", 0.2522, 0, 0]]}}, "values": {"volume_Å3_per_atom": 30.79, "density_g_per_cm3": 4.29, "formation_energy_eV_per_atom": -1.5, "band_gap_eV": 1.68, "least_direct_gap_eV": 2.71, "magnetic_order": "none"}, "measured": ["Measured at an unlisted temperature: a = 10.793 Å (Gao et al., RSC Advances, 2024; COD 7249637). The relaxed volume is 2.0% smaller. In the measured cell, the relaxed fractional coordinates put every atom within 0.05 Å of its measured place."], "notes_on_the_results": {"notes": ["Relaxed Cs₂AgBiCl₆: space group Fm-3m, 10 atoms in the primitive cell, 30.79 Å³ per atom, 4.29 g/cm³", "Neighbours: Cs has 12 Cl at 3.79 Å [CsCl₁₂ cuboctahedron]. Ag has 6 Cl at 2.66 Å [AgCl₆ octahedron]. Bi has 6 Cl at 2.70 Å [BiCl₆ octahedron]. Cl has 1 Ag at 2.66 Å, 1 Bi at 2.70 Å (Ag–Cl–Bi 180°) and 4 Cs at 3.79 Å.", "Formation energy: −1.500 eV per atom, from bcc Cs (space group Im-3m), fcc Ag (space group Fm-3m), rhombohedral Bi (space group R-3m) and Cl₂ molecules.", "Magnetism: no moments survive from a start with parallel spins.", "Band gap (vdW-DF-cx): 1.68 eV, indirect, from X to L. The least direct gap is 2.71 eV, at a point near k = (0.76, 0.5, 0.24). Spin–orbit coupling, which is left out, may narrow or close this gap. In our tests on 266 insulators with bismuth, pooled over methods from PBE and r²SCAN to hybrids and G₀W₀, it took 0.45 eV off the gap in the median, and up to 1.7. Here k is in the reciprocal axes of the conventional cell."]}, "run_times": {"this_calculation": ["VASP, vdW-DF-cx single point, 2 runs (10 atoms): 34 s (16 k-points, spin-polarised, light settings) and 54 s (4×4×4 k-mesh) on 16 vCPUs (AMD EPYC).", "The learned potential PET-OMat, finite-difference Hessian to precondition DFT's relaxation (10 atoms): 10 s on 4 vCPUs (AMD EPYC).", "VASP, vdW-DF-cx relaxation (10 atoms, 16 k-points, 3 steps): 2.7 min on 16 vCPUs (AMD EPYC).", "VASP, vdW-DF-cx single point with band energies (10 atoms, 3×3×3 k-mesh, bands at 49 k-points): 2.8 min on 16 vCPUs (AMD EPYC).", "Together these used 1.9 vCPU-hours."]}}